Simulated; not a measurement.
{"film": "amorphous Ga₂O₃", "defect": "one added H", "method": "Plane-wave PAW DFT in VASP 6.6.1, with the potentials In_d, Ga_d_GW, Zn, O and H, at 450 eV, in a periodic amorphous cell of about 72 metal atoms, made self-consistent at the one k-point (¼, ¼, ¼). Each run begins with a rough one in PBEsol, which in a charged cell gives a BRMIX warning, as it starts from neutral atoms. Every run is a single point at a structure that r²SCAN relaxed in our DFT code, in a cell that a learned potential had quenched. A defect's structure is a minimum from a search about one site. It needn't be the lowest there, nor its charge the stable one. The cell has one defect for about 100 O, and a uniform background cancels any charge. Its O are matched to the perfect film's by the least movement, which also names any vacant site, and a distance from the defect is from the nearest of that site and its H. The O K edge is the absorption of X-rays by one O's 1s electron, in the dipole approximation, as the mean of three polarisations. The cell is made self-consistent, without spin, with a whole 1s electron or half of one taken from that O and from the cell, in the meta-GGA r²SCAN or LAK. With that density held, the empty levels are found at four special k-points. A line's energy is its level, plus the cost in total energy of the whole hole in the same functional, plus one constant for each method, which puts crystalline ZnO's highest peak at 537.6 eV, the median of seven published spectra, which span 1.1 eV. Lines are Gaussians, 1 eV wide at half height, and there are no vibrations or excitations of a second electron. Everything is for 528 to 548 eV. The edge is where the cross-section first reaches 0.25 Mb, the mean energy is weighted by it, and a peak is a maximum that stands out by 3% of the highest. An initial-state shift is the depth of r²SCAN's 1s level with no hole, less the mean in the perfect cell. For that, the levels of the half of the atoms that lie furthest from the defect are aligned with the perfect cell's. The O is the hydroxyl's, or at a vacancy the one within 4 Å whose level the vacancy changes most, up or down. It's compared with the O at the same site of the perfect film. A film's spectrum would be the mean over all its O. The initial-state shifts aren't corrected for the charged defect's periodic images or background. In, Ga and Zn count as bonded to O within 2.65, 2.35 and 2.5 Å, and to H within 2.45, 2.2 and 2.25, and H to O within 1.3.", "film's_making": "The film is modelled by 8 cubic, periodic and stoichiometric cells of 180 atoms, with no surface and no hydrogen of their own. A learned potential cooled each from a melt, at 10 K/ps from 1,900 to 700 K, at no pressure. r²SCAN relaxed the cells to zero pressure, though a cube keeps a shear stress of about 1 GPa, and aged them: it put a vacancy (neutral, and +2) or a proton at each O, or a hydride beside each metal atom, relaxed, undid that and relaxed again, and kept any form that was over 0.04 eV lower with no O–O or metal–metal bond. A wider search can still find lower ones. A sputtered or ALD film isn't made so, and its structure may differ.", "known_errors": "At three sites in r²SCAN with a whole hole, a 3×3×3 mesh in place of the four k-points changed the cross-section by 1% on average, and moved the edge and peaks by at most 0.1 eV, though a faint peak can come or go. No larger cell was tried, and no second code has repeated a spectrum.", "lab_check": "Six measured peaks of crystalline β-Ga₂O₃, In₂O₃ and Mg(OH)₂ were compared with our nearest ones. On the scale that we had fixed beforehand, from the highest peaks of ZnO and MgO, r²SCAN's with a whole hole were 1.0 eV off on average, or 30% of the peaks' spacing, which misses our bar of 15%. That matched different peaks of MgO, so after seeing the spectra we set the scale here on ZnO alone. On it the miss is 0.5 eV (15%) with a whole hole in either functional, which is no fresh test. Half a hole does as well on the oxides, but gives no separate first peak in the hydroxide. The heights weren't checked, and we found no measured spectrum of a film like these or of a defect.", "series": "O K edges: added H atoms in amorphous Ga₂O₃", "cell": {"name": "cell 2, site 103", "atoms_with_no_defect": "Ga72 O108", "side_Å": 12.88, "film's_density_g/cm³": 5.26}, "charge": "+1", "hydrogen_is": "a hydroxyl", "atoms_within_4_Å_of_the_defect_or_described_below,_by_their_numbers_in_this_cell,_xyz_in_Å": "H 180: 0.00 0.00 0.00; O 170: 0.68 -0.42 0.57; O 95: -0.31 1.07 -1.65; Ga 12: 0.03 -2.07 1.38; Ga 54: 2.67 -0.05 -0.17; Ga 62: 1.24 2.02 -1.43; Ga 64: 1.27 0.87 2.31; O 140: 2.00 1.93 0.25; Ga 24: 0.47 -0.44 -2.72; O 74: -1.58 -1.29 1.92; O 80: -2.34 1.66 0.45; O 89: 2.11 0.44 -2.00; O 149: -1.29 -1.41 -2.35; Ga 0: -1.82 2.09 -1.31; O 103: 0.10 2.36 2.21; O 116: -0.47 -3.24 0.07; O 85: 1.18 -2.07 -2.28; O 101: 2.90 0.04 1.76; Ga 45: -0.41 -2.98 -1.80; Ga 44: -1.74 2.36 2.02; O 173: 0.47 -0.28 3.56; O 73: -3.19 0.83 -1.71; O 82: 3.30 -1.83 0.14; O 102: 1.47 -2.49 2.42; Ga 6: -1.38 -0.39 3.66; O 176: -0.81 3.83 -0.54", "O": "atom 170", "is": "a hydroxyl's O", "neighbours_(and_how_many_O_each_metal_has)": "Ga at 1.96 Å (4 O), Ga at 2.15 Å (6 O), Ga at 2.25 Å (5 O); H at 0.979 Å", "from_the_defect_Å": 0.98, "in_the_perfect_film": "Ga at 1.85 Å (4 O), Ga at 1.95 Å (6 O), Ga at 2.00 Å (6 O)", "moved_from_there_Å": 0.15, "initial-state_shift_in_r²SCAN_eV": 1.31, "of_which_the_change_from_the_perfect_film_eV": 1.71, "absorption_in_the_perfect_film": {"cross-section_in_Mb_at_every_0.5_eV_from_528_eV": {"r²SCAN, whole hole": "0.00 0.00 0.00 0.00 0.00 0.00 0.01 0.03 0.08 0.19 0.38 0.77 1.29 1.44 1.08 0.68 0.59 0.67 0.74 0.88 0.87 0.79 0.84 0.83 0.66 0.54 0.53 0.55 0.57 0.54 0.46 0.39 0.33 0.31 0.31 0.30 0.31 0.32 0.31 0.29 0.28", "r²SCAN, half a hole": "0.00 0.00 0.00 0.00 0.00 0.00 0.02 0.05 0.09 0.16 0.29 0.50 0.87 1.33 1.29 0.88 0.72 0.74 0.92 1.00 0.87 0.92 1.09 1.09 0.88 0.76 0.72 0.69 0.71 0.70 0.65 0.55 0.47 0.43 0.38 0.38 0.39 0.37 0.35 0.34 0.32", "LAK, whole hole": "0.00 0.00 0.00 0.00 0.00 0.00 0.01 0.03 0.09 0.19 0.37 0.75 1.25 1.39 1.06 0.69 0.62 0.70 0.74 0.82 0.79 0.73 0.79 0.79 0.64 0.51 0.51 0.53 0.53 0.53 0.47 0.41 0.34 0.31 0.31 0.30 0.31 0.31 0.30 0.28 0.27"}, "peaks_in_eV_(and_Mb)": {"r²SCAN, whole hole": "534.3 (1.45), 537.7 (0.90), 539.2 (0.85)", "r²SCAN, half a hole": "534.7 (1.40), 537.3 (1.01), 539.2 (1.13)", "LAK, whole hole": "534.4 (1.41), 537.6 (0.83), 539.2 (0.81)"}, "edge_eV": {"r²SCAN, whole hole": 532.7, "r²SCAN, half a hole": 532.87, "LAK, whole hole": 532.71}, "mean_energy_eV": {"r²SCAN, whole hole": 538.68, "r²SCAN, half a hole": 539.17, "LAK, whole hole": 538.68}}, "absorption_with_the_defect": {"cross-section_in_Mb_at_every_0.5_eV_from_528_eV": {"r²SCAN, whole hole": "0.00 0.00 0.00 0.00 0.00 0.00 0.00 0.00 0.00 0.00 0.00 0.02 0.07 0.21 0.51 1.09 1.64 1.74 1.68 1.38 0.97 0.80 0.79 0.90 0.87 0.74 0.69 0.65 0.57 0.51 0.46 0.38 0.36 0.39 0.40 0.41 0.41 0.39 0.34 0.29 0.30", "r²SCAN, half a hole": "0.00 0.00 0.00 0.00 0.00 0.00 0.00 0.00 0.00 0.00 0.01 0.03 0.08 0.16 0.33 0.66 1.03 1.18 1.07 1.14 1.31 1.19 1.15 1.19 1.12 1.15 1.14 0.97 0.82 0.75 0.62 0.51 0.48 0.49 0.52 0.55 0.56 0.49 0.41 0.38 0.37", "LAK, whole hole": "0.00 0.00 0.00 0.00 0.00 0.00 0.00 0.00 0.00 0.00 0.01 0.03 0.08 0.21 0.49 1.08 1.74 1.89 1.69 1.24 0.81 0.69 0.71 0.84 0.87 0.72 0.66 0.64 0.59 0.52 0.47 0.40 0.35 0.37 0.40 0.42 0.41 0.38 0.34 0.30 0.30"}, "peaks_in_eV_(and_Mb)": {"r²SCAN, whole hole": "536.4 (1.75), 539.7 (0.92), 545.7 (0.41)", "r²SCAN, half a hole": "536.5 (1.18), 538.0 (1.31), 539.4 (1.19), 540.7 (1.17), 545.8 (0.56)", "LAK, whole hole": "536.3 (1.90), 539.8 (0.89), 545.7 (0.42)"}, "edge_eV": {"r²SCAN, whole hole": 534.59, "r²SCAN, half a hole": 534.82, "LAK, whole hole": 534.6}, "mean_energy_eV": {"r²SCAN, whole hole": 539.53, "r²SCAN, half a hole": 540.34, "LAK, whole hole": 539.52}}, "change_from_the_perfect_film_eV": {"edge": {"r²SCAN, whole hole": 1.89, "r²SCAN, half a hole": 1.95, "LAK, whole hole": 1.89}, "mean energy": {"r²SCAN, whole hole": 0.85, "r²SCAN, half a hole": 1.17, "LAK, whole hole": 0.85}}, "run_times": ["r²SCAN ground state, with core levels and field gradients, in VASP, 2 runs (180 to 181 atoms): 594 to 669 s each on 16 vCPUs (AMD EPYC).", "r²SCAN single point with a core hole, and its absorption at that density, in VASP, 2 runs (180 to 181 atoms): 1,893 to 2,169 s each on 16 vCPUs (AMD EPYC).", "r²SCAN single point with half a core hole, and its absorption at that density, in VASP, 2 runs (180 to 181 atoms): 1,191 to 1,698 s each on 16 vCPUs (AMD EPYC).", "LAK single point with a core hole, and its absorption at that density, in VASP, 2 runs (180 to 181 atoms): 2,998 to 3,588 s each on 16 vCPUs (AMD EPYC).", "LAK ground state, with core levels and field gradients, in VASP, 2 runs (180 to 181 atoms): 1,126 to 1,276 s each on 16 vCPUs (AMD EPYC, Intel Xeon)."]}